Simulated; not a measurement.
{"series": "Capture at the (-1/-2) level of Sn_Si in α-quartz SiO₂, alone and with a neighbouring defect", "what_changes": "the neighbour", "about": "These values are gathered from the members' own records, and the series may have further members that aren't given here. A pair of members is compared in the methods that have both. The methods disagree on it if two put it in opposite orders, each by more than any stated margin, and it's otherwise too close to tell if one is within that margin. Signs are counted likewise. A percentage is null where the mean size is within the margin. Agreement between methods doesn't show that they're right.", "quantities": [{"quantity": "the level above the valence band, in eV", "methods_and_checks": ["DFT, in supercells of 120 to 224 sites, with the screened hybrid HSE06, r²SCAN with 1/ε∞ of exact exchange (DD-r²SCAN), the middle-range hybrid HISS and plain r²SCAN. Each has its own band edges and its own curves, along the line between the two charges' minima. A small v is a vacancy. HSE06's levels passed their lab check, missing 55 measured ones, mostly in Si, Ge and GaN, by 0.13 eV on average (10% of the gap), while HISS's and r²SCAN's failed it. HSE06's differences within a host missed by 0.14 eV, nearly their own mean size, its only three in oxides were about 0.4 eV too shallow, and no gate oxide or silicon nitride was checked."], "members": [{"member": "Sn_Si–v_O", "note": "Its own record has further notes. The search for starts, in HSE06 or r²SCAN, met a state well under its own lowest Sn_Si–v_O(-2), at this charge or another, in which the host had rearranged further or another defect had formed. That state wasn't taken as a start.", "HSE06": 7.09, "DD-r²SCAN": 9.08, "HISS": 7.97, "r²SCAN": 6.22}, {"member": "B_Si–Sn_Si", "note": "-2 is never the stable charge. Its own record has further notes.", "HSE06": 7.05, "DD-r²SCAN": 8.9, "HISS": 7.97, "r²SCAN": 6.06}, {"member": "Sn_Si–O_i", "note": "Its own record has further notes.", "HSE06": 4.27, "DD-r²SCAN": 5.99, "HISS": 4.88, "r²SCAN": 3.54}, {"member": "Mg_Si–Sn_Si", "note": "Its own record has further notes.", "HSE06": 3.35, "r²SCAN": 2.6}, {"member": "Al_Si–Sn_Si", "note": "Its own record has further notes. The search for starts, in HSE06 or r²SCAN, met a state well under its own lowest Al_Si–Sn_Si(-2), at this charge or another, in which the host had rearranged further or another defect had formed. That state wasn't taken as a start.", "HSE06": 7.31, "DD-r²SCAN": 9.16, "HISS": 8.23, "r²SCAN": 6.28}, {"member": "Ga_Si–Sn_Si", "note": "Its own record has further notes. The search for starts, in HSE06 or r²SCAN, met a state well under its own lowest Ga_Si–Sn_Si(-2), at this charge or another, in which the host had rearranged further or another defect had formed. That state wasn't taken as a start.", "HSE06": 7.21, "DD-r²SCAN": 9.05, "HISS": 8.13, "r²SCAN": 6.18}, {"member": "Ge_Si–Sn_Si", "note": "Its own record has further notes. The search for starts, in HSE06 or r²SCAN, met a state well under its own lowest Ge_Si–Sn_Si(-1), at this charge or another, in which the host had rearranged further or another defect had formed. That state wasn't taken as a start. The search for starts, in HSE06 or r²SCAN, met a state well under its own lowest Ge_Si–Sn_Si(-2), at this charge or another, in which the host had rearranged further or another defect had formed. That state wasn't taken as a start.", "HSE06": 6.46, "DD-r²SCAN": 8.37, "HISS": 7.28, "r²SCAN": 5.52}], "agreement": {"margin": 0.03, "all methods": {"on_each_member's_sign": {"agree": 7, "disagree": 0}, "on_each_pair's_order": {"agree": 19, "disagree": 1, "too_close_to_tell": 1}}, "r²SCAN against HSE06": {"on_each_member's_sign": {"agree": 7, "disagree": 0}, "on_each_pair's_order": {"agree": 20, "disagree": 1}, "mean_difference": -0.906, "mean_absolute_difference_as_percent_of_the_mean_size": 14.8, "mean_absolute_difference_in_changes_between_members_as_percent_of_their_mean_size": 8.6}, "DD-r²SCAN against HSE06": {"on_each_member's_sign": {"agree": 6, "disagree": 0}, "on_each_pair's_order": {"agree": 14, "disagree": 0, "too_close_to_tell": 1}, "mean_difference": 1.86, "mean_absolute_difference_as_percent_of_the_mean_size": 28.3, "mean_absolute_difference_in_changes_between_members_as_percent_of_their_mean_size": 8.9}, "HISS against HSE06": {"on_each_member's_sign": {"agree": 6, "disagree": 0}, "on_each_pair's_order": {"agree": 14, "disagree": 0, "too_close_to_tell": 1}, "mean_difference": 0.845, "mean_absolute_difference_as_percent_of_the_mean_size": 12.9, "mean_absolute_difference_in_changes_between_members_as_percent_of_their_mean_size": 10.8}}}, {"quantity": "the mean of the two charges' relaxation energies, in eV", "methods_and_checks": ["DFT, in supercells of 120 to 224 sites, with the screened hybrid HSE06, r²SCAN with 1/ε∞ of exact exchange (DD-r²SCAN), the middle-range hybrid HISS and plain r²SCAN. Each has its own band edges and its own curves, along the line between the two charges' minima. A small v is a vacancy. These missed their lab check: 20 in HSE06, mostly in GaN, were too large by 0.17 eV on average (53% of their mean), as an offset and not a factor, though changes within a host were good to 28%."], "members": [{"member": "Sn_Si–v_O", "note": "Its own record has further notes.", "HSE06": 1.31, "DD-r²SCAN": 1.4, "HISS": 1.39, "r²SCAN": 1.24}, {"member": "B_Si–Sn_Si", "note": "-2 is never the stable charge. Its own record has further notes. HSE06's rests on an extended curve. In r²SCAN the relaxation energy of B_Si–Sn_Si(-2) is from a calculated point that the curves leave out, where the carrier has partly spread.", "HSE06": 2.16, "DD-r²SCAN": 2.47, "HISS": 2.39, "r²SCAN": 2.01}, {"member": "Sn_Si–O_i", "note": "Its own record has further notes.", "HSE06": 2.19, "DD-r²SCAN": 2.45, "HISS": 2.38, "r²SCAN": 1.97}, {"member": "Mg_Si–Sn_Si", "note": "Its own record has further notes.", "HSE06": 1.41, "r²SCAN": 1.18}, {"member": "Al_Si–Sn_Si", "note": "Its own record has further notes. In HSE06 and r²SCAN the relaxation energy of Al_Si–Sn_Si(-2) is from a calculated point that the curves leave out, where the carrier has partly spread.", "HSE06": 1.72, "DD-r²SCAN": 2.01, "HISS": 1.94, "r²SCAN": 1.63}, {"member": "Ga_Si–Sn_Si", "note": "Its own record has further notes. r²SCAN's rests on an extended curve.", "HSE06": 1.73, "DD-r²SCAN": 2.03, "HISS": 1.95, "r²SCAN": 1.68}, {"member": "Ge_Si–Sn_Si", "note": "Its own record has further notes.", "HSE06": 1.48, "DD-r²SCAN": 1.59, "HISS": 1.61, "r²SCAN": 1.4}], "agreement": {"margin": 0.03, "all methods": {"on_each_member's_sign": {"agree": 7, "disagree": 0}, "on_each_pair's_order": {"agree": 18, "disagree": 1, "too_close_to_tell": 2}}, "r²SCAN against HSE06": {"on_each_member's_sign": {"agree": 7, "disagree": 0}, "on_each_pair's_order": {"agree": 18, "disagree": 1, "too_close_to_tell": 2}, "mean_difference": -0.127, "mean_absolute_difference_as_percent_of_the_mean_size": 7.4, "mean_absolute_difference_in_changes_between_members_as_percent_of_their_mean_size": 20.7}, "DD-r²SCAN against HSE06": {"on_each_member's_sign": {"agree": 6, "disagree": 0}, "on_each_pair's_order": {"agree": 13, "disagree": 0, "too_close_to_tell": 2}, "mean_difference": 0.227, "mean_absolute_difference_as_percent_of_the_mean_size": 12.8, "mean_absolute_difference_in_changes_between_members_as_percent_of_their_mean_size": 26.4}, "HISS against HSE06": {"on_each_member's_sign": {"agree": 6, "disagree": 0}, "on_each_pair's_order": {"agree": 13, "disagree": 0, "too_close_to_tell": 2}, "mean_difference": 0.178, "mean_absolute_difference_as_percent_of_the_mean_size": 10.1, "mean_absolute_difference_in_changes_between_members_as_percent_of_their_mean_size": 16.3}}}, {"quantity": "the classical barrier to capturing an electron, in eV, where the level is in the gap and the curves give one under 2.5", "methods_and_checks": ["DFT, in supercells of 120 to 224 sites, with the screened hybrid HSE06, r²SCAN with 1/ε∞ of exact exchange (DD-r²SCAN), the middle-range hybrid HISS and plain r²SCAN. Each has its own band edges and its own curves, along the line between the two charges' minima. A small v is a vacancy. These missed their lab check: half of 16 in HSE06 were 0.12 to 2.3 eV where the measured activation energy is under 0.09, so a high one doesn't show that the real capture is slow."], "members": [{"member": "Sn_Si–v_O", "note": "Its own record has further notes.", "HSE06": 0.07, "DD-r²SCAN": 0.0, "HISS": 0.03}, {"member": "B_Si–Sn_Si", "note": "-2 is never the stable charge. Its own record has further notes.", "DD-r²SCAN": 0.06}, {"member": "Sn_Si–O_i", "note": "Its own record has further notes. HSE06's is not found, as the level stops moving."}, {"member": "Mg_Si–Sn_Si", "note": "Its own record has further notes.", "HSE06": 0.94, "r²SCAN": 0.84}, {"member": "Al_Si–Sn_Si", "note": "Its own record has further notes. HSE06's and r²SCAN's rest on an extended curve.", "DD-r²SCAN": 0.06}, {"member": "Ga_Si–Sn_Si", "note": "Its own record has further notes.", "DD-r²SCAN": 0.04}, {"member": "Ge_Si–Sn_Si", "note": "Its own record has further notes.", "HSE06": 0.0, "DD-r²SCAN": 0.07, "HISS": 0.0, "r²SCAN": 0.02}]}]}